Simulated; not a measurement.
{"formula": "CsTmS2", "space_group": "P6_3/mmc", "property": "orbital make-up of the electronic states", "method": {"name": "r²SCAN+rVV10, with Löwdin's projections of the states", "program": "our DFT code", "known_error": "In our tests on 61 crystals, our DFT code and VASP agreed within 0.05 eV on a centre and 1 point on a share nine times in ten, but another choice of orbitals often changes a share by 10 to 60% of itself, and typically moves a centre by 0.1 eV, or by 0.3 for an early metal's d and 0.7 for a metal's p."}, "notes": ["Our DFT code projects the states on free atoms' orbitals, made orthogonal by Löwdin's method, and our own script averages over energy, so counts and shares are approximate.", "A shell's centre is the mean energy of the middle 80% of its filled states, over all its element's atoms, and its marks are the means around their 10% and 90% points. Its count includes its share of the bonds, so a formally empty shell has one too.", "Energies are from the valence-band top, and states are counted down to −17 eV. A shell may have gaps between its marks, so its centre is a mean and needn't be a level. Weight in a distant band can pull a mark far out, and the centre too.", "The shares of the highest filled and the lowest empty state are means over any states that are degenerate with them. Those within 0.3 eV can differ, since a flatter band nearby can outweigh that state.", "The rest of the states lies in shells that aren't named, such as most elements' outer s, or in no orbital, as between the atoms. Most metals' empty p shells aren't projected on, so their neighbours' counts and shares take in part of that weight.", "The empty d shell of Cs isn't projected on, so the other atoms' shares take in part of that weight.", "The d shell of Tm is wide enough to take in part of the neighbours' states, so its weight in the filled states can be too high.", "These states are calculated without spin–orbit coupling, which would split Cs 5p.", "The remaining notes are on the crystal's structure and ground state.", "Tm is calculated as trivalent, with its 4f electrons held in the core, so their moment and levels are left out. Its PAW file is pslibrary's, regenerated with an added f projector that was set by agreement with VASP.", "Tm's empty 4f level may really lie below the conduction band, and narrow the gap.", "The gap in r²SCAN+rVV10 is usually too narrow, unless a real 4f level lies inside it."], "values": {"filled_shells": {"Cs 5p": {"electrons_per_atom": 5.9, "centre_eV": -8.04, "lower_mark_eV": -8.7, "upper_mark_eV": -7.6}, "Tm 5d": {"electrons_per_atom": 1.8, "centre_eV": null, "lower_mark_eV": null, "upper_mark_eV": -1.1}, "S 3p": {"electrons_per_atom": 4.9, "centre_eV": -1.45, "lower_mark_eV": -2.7, "upper_mark_eV": -0.5}}, "shares_within_0.3_eV_of_the_valence_band_top_percent": {"S 3p": 94, "Tm 5d": 2, "the rest": 4}, "shares_within_0.3_eV_of_the_conduction_band_bottom_percent": {"Tm 5d": 57, "S 3p": 5, "the rest": 38}, "shares_of_the_highest_filled_state_percent": {"S 3p": 98, "the rest": 2}, "shares_of_the_lowest_empty_state_percent": {"Tm 5d": 57, "S 3p": 4, "the rest": 39}}, "structure": {"cell": {"a": 3.995, "c": 15.97}, "sites": [["Cs", "2c", "1/3", "2/3", 0.25], ["Tm", "2a", 0, 0, 0], ["S", "4f", "1/3", "2/3", 0.5905]], "relaxed_in": "r²SCAN+rVV10", "starting_structure": "a calculated one from the Materials Project"}, "ground_state": {"method": "r²SCAN+rVV10", "program": "our DFT code", "energy_above_hull_meV_per_atom": 0, "magnetic_order_without_4f_moments": "none"}, "notes_on_the_results": {"notes": ["Part of Tm 5d lies far down, among the s bands, which pull its lower mark down to −11.3 eV, and can pull its centre too, which comes out at −3.06 eV, so neither is given as a value.", "The highest energy at which Cs 5p holds most of the states is −7.48 eV, and the next band begins 4.15 eV above that."]}, "run_times": {"this_property": ["Our DFT code, r²SCAN+rVV10 single point with density of states (8 atoms, 147 k-points, 1,024-point k-mesh for the density of states): 10 s on 16 vCPUs (AMD EPYC)."]}}